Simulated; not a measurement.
{"formula": "C11H13NO3S", "space_group": "P-1", "property": "electric field gradients and quadrupole couplings", "method": {"name": "r²SCAN+rVV10", "program": "dft", "known_error": "In our tests on 74 crystals, 83 quadrupole couplings of various elements lay typically 10% from the measured ones, and within 25% four times in five, though small ones can be far off."}, "notes": ["The gradients are for atoms at rest. Vzz is the tensor's principal value of largest size. A coupling is the size of eQVzz/h, for the isotope's tabulated quadrupole moment Q (Stone, IAEA, INDC(NDS)-0833, 2021). A site's number counts its element's sites in the structure's order.", "Our tests had no ²H, and no ¹⁴N in a molecule. Where water or a CH₃, NH₃ or NH₄ group turns, a measured coupling is an average, and can be far smaller.", "The remaining notes are on the crystal's structure and ground state.", "In a crystal of molecules, the gap in r²SCAN+rVV10 was typically 35 to 45% narrower than by G₀W₀ in our tests."], "caution": "Some of these results are doubtful; see the notes after them.", "structure": {"cell": {"a": 7.654, "b": 8.007, "c": 9.429, "alpha": 87.5, "beta": 84.93, "gamma": 63.02}, "sites": [["C", "2i", 0.0511, 0.1926, 0.0558], ["C", "2i", 0.1303, 0.0693, 0.1851], ["C", "2i", 0.1954, 0.3463, 0.7082], ["C", "2i", 0.196, 0.1872, 0.653], ["C", "2i", 0.229, 0.4685, 0.6156], ["C", "2i", 0.2362, 0.1471, 0.5089], ["C", "2i", 0.2667, 0.4338, 0.4689], ["C", "2i", 0.2763, 0.2675, 0.4143], ["C", "2i", 0.2914, 0.5768, 0.3796], ["C", "2i", 0.3216, 0.5469, 0.2194], ["C", "2i", 0.3316, 0.0464, 0.216], ["H", "2i", 0.0414, 0.3317, 0.0692], ["H", "2i", 0.0271, 0.1237, 0.2791], ["H", "2i", 0.0952, 0.7902, 0.9607], ["H", "2i", 0.1489, 0.1296, 0.9608], ["H", "2i", 0.1452, 0.9295, 0.1669], ["H", "2i", 0.1688, 0.0886, 0.7224], ["H", "2i", 0.1722, 0.3722, 0.8217], ["H", "2i", 0.1783, 0.5991, 0.1756], ["H", "2i", 0.2288, 0.5944, 0.6532], ["H", "2i", 0.237, 0.0208, 0.4721], ["H", "2i", 0.4002, 0.9352, 0.2934], ["H", "2i", 0.4032, 0.6182, 0.1686], ["H", "2i", 0.4291, 0.0079, 0.1189], ["O", "2i", 0.2812, 0.7208, 0.426], ["O", "2i", 0.352, 0.7618, 0.7778], ["O", "2i", 0.4391, 0.2842, 0.0249], ["N", "2i", 0.3203, 0.2228, 0.2687], ["S", "2i", 0.4542, 0.3092, 0.173]], "relaxed_in": "r²SCAN+rVV10", "starting_structure": "a measured one from the Crystallography Open Database"}, "values": {"sites": {"C1": {"Vzz_1e21_V_per_m2": 0.51, "asymmetry": 0.82}, "C2": {"Vzz_1e21_V_per_m2": 0.67, "asymmetry": 0.98}, "C3": {"Vzz_1e21_V_per_m2": 2.59, "asymmetry": 0.14}, "C4": {"Vzz_1e21_V_per_m2": 3.71, "asymmetry": 0.04}, "C5": {"Vzz_1e21_V_per_m2": 3.72, "asymmetry": 0.22}, "C6": {"Vzz_1e21_V_per_m2": 2.39, "asymmetry": 0.47}, "C7": {"Vzz_1e21_V_per_m2": 1.3, "asymmetry": 0.76}, "C8": {"Vzz_1e21_V_per_m2": -3.12, "asymmetry": 0.29}, "C9": {"Vzz_1e21_V_per_m2": 4.22, "asymmetry": 0.28}, "C10": {"Vzz_1e21_V_per_m2": 1.92, "asymmetry": 0.28}, "C11": {"Vzz_1e21_V_per_m2": 4.05, "asymmetry": 0.22}, "H1": {"Vzz_1e21_V_per_m2": 2.81, "asymmetry": 0.03, "isotope": "2H", "quadrupole_coupling_size_MHz": 0.194, "highest_NQR_line_MHz": 0.147}, "H2": {"Vzz_1e21_V_per_m2": 2.72, "asymmetry": 0.02, "isotope": "2H", "quadrupole_coupling_size_MHz": 0.188, "highest_NQR_line_MHz": 0.142}, "H3": {"Vzz_1e21_V_per_m2": 2.82, "asymmetry": 0.02, "isotope": "2H", "quadrupole_coupling_size_MHz": 0.195, "highest_NQR_line_MHz": 0.147}, "H4": {"Vzz_1e21_V_per_m2": 2.8, "asymmetry": 0.04, "isotope": "2H", "quadrupole_coupling_size_MHz": 0.194, "highest_NQR_line_MHz": 0.147}, "H5": {"Vzz_1e21_V_per_m2": 2.81, "asymmetry": 0.03, "isotope": "2H", "quadrupole_coupling_size_MHz": 0.194, "highest_NQR_line_MHz": 0.147}, "H6": {"Vzz_1e21_V_per_m2": 2.82, "asymmetry": 0.05, "isotope": "2H", "quadrupole_coupling_size_MHz": 0.195, "highest_NQR_line_MHz": 0.149}, "H7": {"Vzz_1e21_V_per_m2": 2.89, "asymmetry": 0.07, "isotope": "2H", "quadrupole_coupling_size_MHz": 0.199, "highest_NQR_line_MHz": 0.153}, "H8": {"Vzz_1e21_V_per_m2": 2.69, "asymmetry": 0.03, "isotope": "2H", "quadrupole_coupling_size_MHz": 0.186, "highest_NQR_line_MHz": 0.141}, "H9": {"Vzz_1e21_V_per_m2": 2.77, "asymmetry": 0.03, "isotope": "2H", "quadrupole_coupling_size_MHz": 0.192, "highest_NQR_line_MHz": 0.145}, "H10": {"Vzz_1e21_V_per_m2": 2.8, "asymmetry": 0.09, "isotope": "2H", "quadrupole_coupling_size_MHz": 0.194, "highest_NQR_line_MHz": 0.15}, "H11": {"Vzz_1e21_V_per_m2": 2.66, "asymmetry": 0.07, "isotope": "2H", "quadrupole_coupling_size_MHz": 0.184, "highest_NQR_line_MHz": 0.141}, "H12": {"Vzz_1e21_V_per_m2": 2.62, "asymmetry": 0.04, "isotope": "2H", "quadrupole_coupling_size_MHz": 0.181, "highest_NQR_line_MHz": 0.138}, "H13": {"Vzz_1e21_V_per_m2": 2.7, "asymmetry": 0.09, "isotope": "2H", "quadrupole_coupling_size_MHz": 0.187, "highest_NQR_line_MHz": 0.144}, "O1": {"Vzz_1e21_V_per_m2": -17.4, "asymmetry": 0.21, "isotope": "17O", "quadrupole_coupling_size_MHz": 10.8, "highest_NQR_line_MHz": 3.21}, "O2": {"Vzz_1e21_V_per_m2": 11.3, "asymmetry": 0.06, "isotope": "17O", "quadrupole_coupling_size_MHz": 6.99, "highest_NQR_line_MHz": 2.1}, "O3": {"Vzz_1e21_V_per_m2": 12.3, "asymmetry": 0.15, "isotope": "17O", "quadrupole_coupling_size_MHz": 7.6, "highest_NQR_line_MHz": 2.27}, "N": {"Vzz_1e21_V_per_m2": -10.7, "asymmetry": 0.16, "Vzz_axis": "at 80° to its shortest bond (to C)", "isotope": "14N", "quadrupole_coupling_size_MHz": 5.29, "highest_NQR_line_MHz": 4.17}, "S": {"Vzz_1e21_V_per_m2": 4.66, "asymmetry": 0.2, "isotope": "33S", "quadrupole_coupling_size_MHz": 7.82, "highest_NQR_line_MHz": 3.94}}}, "ground_state": {"method": "r²SCAN+rVV10", "program": "dft", "energy_above_hull_meV_per_atom": 207, "magnetic_order": "none"}, "notes_on_the_results": {"notes": ["By Löwdin's projections, N's p orbital along the axis of Vzz holds 1.68 electrons, and the two across it 1.20 each on average. These counts move charge from anions to cations, so they compare only between sites with like neighbours, and to about 0.03 electron. In our tests such counts followed large changes of a gradient, but not always those of about 10%.", "Where the asymmetry is near 1, Vzz's sign and axis say little.", "The remaining notes are on the crystal's structure and ground state.", "Its volume ends 7% smaller than in the measured structure from which it began. The calculation leaves out thermal and zero-point expansion."]}, "run_times": {"this_property": ["r²SCAN+rVV10 single point with electric field gradients (58 atoms, 80 k-points): 20 s on 16 vCPUs (AMD EPYC).", "r²SCAN+rVV10 single point (58 atoms, 80 k-points): 43 s on 16 vCPUs (AMD EPYC).", "Together these used 17 vCPU-minutes."]}}